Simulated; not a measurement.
{"formula": "Ti5V7", "space_group": "P-3m1", "property": "electric field gradients and quadrupole couplings", "method": {"name": "r²SCAN", "program": "dft", "known_error": "In our tests on 74 crystals, none a known magnet or with a U, 83 quadrupole couplings lay typically 10% from the measured ones, but small ones can be far off, and in four salts with nearly degenerate d orbitals Fe's Mössbauer splittings were mostly 1.6 to 3 times too large."}, "notes": ["The gradients are for atoms at rest. Vzz is the tensor's principal value of largest size. A coupling is the size of eQVzz/h, for the isotope's tabulated quadrupole moment Q (Stone, IAEA, INDC(NDS)-0833, 2021). A site's number counts its element's sites in the structure's order.", "The remaining notes are on the crystal's structure and ground state.", "r²SCAN can give a metal moments that are too large, or that the real one lacks, and can choose the wrong order."], "caution": "Some of these results are doubtful; see the notes after them.", "values": {"sites": {"Ti1": {"Vzz_1e21_V_per_m2": -2.0, "asymmetry": 0.7, "isotope": "49Ti", "quadrupole_coupling_size_MHz": 11.9, "highest_NQR_line_MHz": 2.42}, "Ti2": {"Vzz_1e21_V_per_m2": -0.46, "asymmetry": 0.98, "isotope": "49Ti", "quadrupole_coupling_size_MHz": 2.78, "highest_NQR_line_MHz": 0.533}, "Ti3": {"Vzz_1e21_V_per_m2": 0.38, "asymmetry": 0.99, "isotope": "49Ti", "quadrupole_coupling_size_MHz": 2.27, "highest_NQR_line_MHz": 0.435}, "V1": {"Vzz_1e21_V_per_m2": 3.61, "asymmetry": 0.35, "Vzz_axis": "at 32° to its shortest bond (to V)", "isotope": "51V", "quadrupole_coupling_size_MHz": 4.53, "highest_NQR_line_MHz": 0.96}, "V2": {"Vzz_1e21_V_per_m2": 2.16, "asymmetry": 0.42, "isotope": "51V", "quadrupole_coupling_size_MHz": 2.72, "highest_NQR_line_MHz": 0.572}}}, "structure": {"cell": {"a": 5.054, "c": 8.339}, "sites": [["Ti", "1a", 0, 0, 0], ["Ti", "2d", "1/3", "2/3", 0.0608], ["Ti", "2d", "1/3", "2/3", 0.4406], ["V", "1b", 0, 0, 0.5], ["V", "6i", 0.1729, 0.8271, 0.742]], "relaxed_in": "r²SCAN", "starting_structure": "a guess, made by putting other elements into another crystal's structure, and relaxing or resizing it with learned potentials"}, "ground_state": {"method": "r²SCAN", "program": "dft", "energy_above_hull_meV_per_atom": 129, "magnetic_order": "antiferromagnetic", "kind_of_order_is_decided_in_this_method": false}, "notes_on_the_results": {"notes": ["By Löwdin's projections, V1's d orbitals hold 4.09 electrons, and dxy + dx²−y² − (dxz + dyz)/2 − dz² is −0.16, with z along the axis of Vzz; V2's d orbitals hold 4.07 electrons, and dxy + dx²−y² − (dxz + dyz)/2 − dz² is −0.12, with z along the axis of Vzz. These counts move charge from anions to cations, so they compare only between sites with like neighbours, and to about 0.03 electron. A positive imbalance makes Vzz more positive, but uneven p orbitals, which aren't counted, often outweigh it.", "At Ti1, Ti2 and Ti3, a coarser mesh of k-points may change the gradient by up to a quarter, or by 0.04 × 10²¹ V/m² where it is small.", "The gradients are those of the magnetic state, whose order, uneven filling of the orbitals or slight distortion can give a site a gradient or an asymmetry that the structure's symmetry forbids. Where it makes a site's atoms differ, the largest is given. Vzz runs from −1.52 to +2.16 at V2. An NQR line leaves out the hyperfine field of that order, which would split it.", "Where the asymmetry is near 1, Vzz's sign and axis say little.", "The remaining notes are on the crystal's structure and ground state.", "The magnetic order is undecided, since the lowest states are too close to rank with confidence.", "In its magnetic order, a distortion strains the crystal by up to 1.0% and shifts atoms by up to 0.02 Å, which is averaged out in the structure that is given."]}, "run_times": {"this_property": ["r²SCAN single point with electric field gradients, 2 runs (24 atoms, spin-polarised): 95 s (240 k-points) and 3.8 min (512 k-points) on 16 vCPUs (AMD EPYC).", "r²SCAN single point (24 atoms, 288 k-points, spin-polarised): 2.2 min on 16 vCPUs (AMD EPYC).", "Together these used 2.0 vCPU-hours."]}}